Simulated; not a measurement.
{"formula": "YbOCl", "space_group": "R-3m", "property": "magnetic ordering temperature, exchange couplings and magnons", "method": {"name": "r²SCAN+rVV10 fit to collinear orders' energies, with a classical Monte Carlo", "program": "The DFT code and UppASD 6.0.2", "known_error": "Our tests had too few crystals with such spins to give its error."}, "notes": ["These values belong to the calculated collinear order, which may well not be the real one, and another order would have others.", "The couplings are from the energies of collinear orders, with the relaxed crystal held. 16 runs were made, in cells of up to 24 atoms. The k-meshes have 48 to 200 points.", "The Curie–Weiss temperature is much rougher than an ordering temperature, and can have the wrong sign where couplings compete.", "With the same couplings, quantum spins S would have mean-field and Curie–Weiss temperatures (S + 1)/S times as large as these classical ones.", "The remaining notes are on the crystal's structure and ground state.", "r²SCAN binds trivalent Yb too weakly, by about 0.6 eV for each Yb atom beyond its usual error, and divalent YbCl₂ by 0.4, in our tests against measurement. It also puts Yb's filled 4f levels too high, which narrows the gap of a compound of divalent Yb or closes it.", "Beside the open 4f shell of trivalent Ce, Eu or Yb, the gap in r²SCAN+rVV10 usually opens at the 4f levels, and was 4 to 8 times too narrow in our tests on five oxides.", "r²SCAN+rVV10 can choose the wrong magnetic order, or give one to a crystal that really has none."], "caution": "Some of these results are doubtful; see the notes after them.", "values": {"curie_temperature_K": null}, "structure": {"cell": {"a": 3.71, "c": 27.546}, "sites": [["Yb", "6c", 0, 0, 0.1157], ["O", "6c", 0, 0, 0.1968], ["Cl", "6c", 0, 0, 0.3872]], "relaxed_in": "r²SCAN+rVV10", "starting_structure": "a calculated one from the Materials Project"}, "ground_state": {"method": "r²SCAN+rVV10", "program": "dft", "energy_above_hull_meV_per_atom": 0, "magnetic_order": "ferromagnetic", "kind_of_order_is_decided_in_this_method": false}, "notes_on_the_results": {"notes": ["Because of the f moments of Yb, none of the figures below is given as a value.", "They are fitted to E = −Σ J e·e over pairs of unit vectors, so a positive J favours parallel spins. There are 7 couplings, out to 7.4 Å, which take in those of longer bonds. The fit misses the energies by 0.00 meV per spin, where those energies span 3.0 meV per spin. The spins are Yb 1.0 μB, by the orders' net moments. Spin–orbit coupling is left out, and the functional describes the f moments of Yb badly, so what follows may be far from the truth. One of the orders lies 0.08 meV per spin below the calculated order.", "The chief couplings in meV, each with the first atom's number of such neighbours: Yb–Yb +0.40 (3 at 3.53 Å), +0.50 (6 at 3.71 Å), +0.10 (3 at 5.12 Å), +0.01 (6 at 6.32 Å), −0.05 (1 at 6.37 Å), +0.01 (6 at 6.43 Å), 0.00 (6 at 7.37 Å).", "All of one atom's couplings add up to: Yb +4.51 meV.", "Cooled in UppASD, the model ends in another collinear order, 0.09 meV per spin below this order. That gain is 3.6% of the cooled state's energy. In that state the Yb–Yb pairs at 6.37 Å that are parallel in this order have a mean cosine of −1.00, and the Yb–Yb pairs at 7.37 Å that are parallel in this order have a mean cosine of −1.00.", "In a classical Monte Carlo (UppASD) the cooled state orders at 13 K, against 18 K in mean field. That state isn't the collinear order that was calculated. The Curie–Weiss temperature is +17 K.", "The remaining notes are on the crystal's structure and ground state.", "Only estimates put some other structures of this formula higher, so one may still be lower. They rest partly on a stored DFT result in the DFT code's r²SCAN, shifted by a fit to the scale of the DFT code's r²SCAN+rVV10, and partly on a structure that a learned potential relaxed, and DFT didn't.", "The magnetic order is undecided, since the lowest states are too close to rank with confidence.", "The gap depends on the order: in r²SCAN+rVV10 and on the same k-points, another state, with opposed spins and no net moment, has a gap that is 0.08 eV wider."]}, "run_times": {"this_property": ["r²SCAN+rVV10 single point, 5 runs (spin-polarised): from 27 s (6 atoms, 200 k-points) to 50 s (12 atoms, 100 k-points) on 4 vCPUs (AMD EPYC), summing to 2.8 min.", "r²SCAN+rVV10 single point, 11 runs (spin-polarised): from 19 s (12 atoms, 84 k-points) to 55 s (24 atoms, 48 k-points) on 16 vCPUs (AMD EPYC), summing to 6.3 min.", "UppASD, classical Heisenberg Monte Carlo temperature scan with the model's ground state (2 spins and 31 couplings per cell, supercells of some thousands of spins): 49 s on 16 vCPUs (AMD EPYC).", "Together these used 2.1 vCPU-hours."]}}